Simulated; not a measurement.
{"film": "amorphous Ga–Zn oxide (Ga:Zn = 2:1)", "defect": "one added H", "method": "Plane-wave PAW DFT in VASP 6.6.1, with the potentials In_d, Ga_d_GW, Zn, O and H, at 450 eV, in a periodic amorphous cell of about 72 metal atoms, made self-consistent at the one k-point (¼, ¼, ¼). Each run begins with a rough one in PBEsol, which in a charged cell gives a BRMIX warning, as it starts from neutral atoms. Every run is a single point at a structure that r²SCAN relaxed in our DFT code, in a cell that a learned potential had quenched. A defect's structure is a minimum from a search about one site. It needn't be the lowest there, nor its charge the stable one. The cell has one defect for about 100 O, and a uniform background cancels any charge. Its O are matched to the perfect film's by the least movement, which also names any vacant site, and a distance from the defect is from the nearest of that site and its H. r²SCAN and LAK are meta-GGAs, and HSE06 is a screened hybrid. A shift is a core electron's binding energy, as XPS sees it, less its element's mean in the perfect cell. An initial-state shift has no hole, and is that of the depth of r²SCAN's 1s level, for the metals too. A shift with the hole comes from the cost in total energy of taking an electron from one atom's O 1s, In 3d, Ga 2p or Zn 2p shell and out of the cell, while the valence electrons relax, without spin, and the atoms and the other core electrons are held. That cost less the 1s level's depth is set against its mean over eight O, or two atoms of that metal, drawn at random from the perfect cell, and the difference is added to the initial-state shift. A defect's cell is aligned with the perfect one on the levels of the half of the atoms that lie furthest from the defect. The atoms described are any hydroxyl's O, the nearest metal to any H on metal and, where electrons are trapped, the nearby metal or pair of metals whose spheres gain most s electrons in r²SCAN. Beside an H, those must also match the metals that hold the electrons in our DFT code. If that leaves no O or no metal, the most changed one is added, which is that within 4 Å whose 1s level the defect moves most, up or down. In, Ga and Zn count as bonded to O within 2.65, 2.35 and 2.5 Å, and to H within 2.45, 2.2 and 2.25, and H to O within 1.3.", "film's_making": "The film is modelled by 8 cubic, periodic and stoichiometric cells of 168 atoms, with no surface and no hydrogen of their own. A learned potential cooled each from a melt, at 10 K/ps from 1,900 to 700 K, at no pressure. r²SCAN relaxed the cells to zero pressure, though a cube keeps a shear stress of about 1 GPa, and aged them: it put a vacancy (neutral, and +2) or a proton at each O, or a hydride beside each metal atom, relaxed, undid that and relaxed again, and kept any form that was over 0.04 eV lower with no O–O or metal–metal bond. A wider search can still find lower ones. A sputtered or ALD film isn't made so, and its structure may differ.", "known_errors": "An initial-state shift can have the wrong sign beside a defect: in our first 450 or so defects, r²SCAN's hole added 0.4 to 1.0 eV at a hydroxyl, and took 0.3 to 1.0 eV from a metal with trapped electrons, 0.2 ± 0.1 from a hydride's metal and 0.1 ± 0.2 from an O beside a vacancy. Beside a charged defect that was alone, with no free carriers, the shifts would be roughly 0.2 eV higher for each positive charge and lower for each negative one, which can be 100% of them, and that isn't added. The few drawn atoms leave the zero of the shifts with a hole unsure by about 0.04 eV, or 8% of a shift of 0.5 eV. In five defects' cells, a cutoff of 600 eV or four k-points moved r²SCAN's shifts by at most 0.01 eV, or 2% of their mean size. Between gases, such shifts were within about 5% of those of PySCF with all electrons, though each metal had only two or three gases. No larger cell was tried, and no second code has repeated a film.", "lab_check": "Against hydroxyls' measured O 1s shifts in eight crystalline hydroxides and oxyhydroxides, r²SCAN's were 14% (0.16 eV) off on average, mostly too small, which passes our bar of 25%. LAK's and HSE06's were 12% off. In amorphous InGaZnO₄, ZnGa₂O₄ and ZnAl₂O₄, seven separations of O 1s from a metal's line, less the same in that metal's own oxide, were 92% (0.23 eV) off in r²SCAN, which misses that bar, though the sources themselves scatter by 0.1 to 0.3 eV. The shifts of metal–metal bonds in GaSe and InSe had the right sign and were 33% too small, but are too few for a test. No shift at a vacancy or a hydride was checked.", "series": "XPS shifts: added H atoms in amorphous Ga–Zn oxide (Ga:Zn = 2:1)", "cell": {"name": "cell 8, site 77", "atoms_with_no_defect": "Ga48 Zn24 O96", "side_Å": 12.94, "film's_density_g/cm³": 5.08}, "charge": "−1", "hydrogen_is": "H on metal", "atoms_within_4_Å_of_the_defect_or_described_below,_by_their_numbers_in_this_cell,_xyz_in_Å": "H 168: 0.00 0.00 0.00; Zn 59: 1.22 0.86 -0.85; Zn 54: 0.29 -0.87 1.47; Ga 22: -1.60 1.31 -1.40; O 77: -2.29 1.28 0.38; O 125: 2.35 1.53 0.54; O 131: -1.51 -1.47 1.92; O 162: -1.80 -0.30 -2.22; O 165: 0.05 2.13 -1.93; O 90: 2.30 -0.57 -1.67; O 159: 2.05 -1.65 1.28; Ga 3: -2.47 0.11 1.88; O 93: 0.77 0.08 3.09; Ga 15: 2.65 -1.89 -0.41; O 145: -1.34 -2.92 -1.13; Zn 51: 2.14 1.22 2.47; Ga 7: -2.71 -1.77 -1.56; Zn 67: 0.23 -3.14 -2.24; O 141: 1.73 -3.37 -1.01; O 87: -1.84 0.97 3.41", "about_this_form": ["This form came from a search for H on metal, which usually isn't the lowest at this charge: in r²SCAN a hydroxyl beside a metal–metal bond is often lower.", "The film doesn't go back once this defect is undone, so its changes include a lasting rearrangement."], "atoms": [{"line": "O 1s of atom 77", "is": "the most changed O within 4 Å", "neighbours_(and_how_many_O_each_metal_has)": "Ga at 1.88 Å (4 O), Ga at 1.91 Å (4 O), Ga at 1.91 Å (4 O)", "from_the_defect_Å": 2.65, "in_the_perfect_film": "Ga at 1.86 Å (4 O), Ga at 1.87 Å (4 O), Zn at 2.09 Å (4 O)", "moved_from_there_Å": 1.7, "initial-state_shift_in_r²SCAN_eV": 0.62, "of_which_the_change_from_the_perfect_film_eV": 0.57, "shift_with_the_hole_eV": {"r²SCAN": 0.55, "LAK": 0.58, "HSE06": 0.59}}, {"line": "Zn 2p of atom 59", "is": "the nearest metal to an H on metal", "neighbours": "O at 1.90, 1.98 and 2.04 Å; H at 1.72 Å; nearest metal Ga at 2.91 Å", "from_the_defect_Å": 1.72, "in_the_perfect_film": "O at 1.88, 2.00, 2.02 and 2.09 Å; nearest metal Ga at 2.72 Å", "moved_from_there_Å": 0.16, "initial-state_shift_in_r²SCAN_eV": 0.4, "of_which_the_change_from_the_perfect_film_eV": 0.25, "shift_with_the_hole_eV": {"r²SCAN": 0.13, "LAK": 0.11, "HSE06": 0.16}}], "other_atoms_within_4_Å": {"columns": "the atom (and its neighbours), its distance from the defect in Å, its initial-state shift in r²SCAN, and the change in that from the perfect film, in eV", "rows": ["Zn 54 (3 O and 1 H, was 3 O) 1.73 0.21 -0.56", "Ga 22 (4 O) 2.50 0.38 0.29", "O 125 (GaZn2) 2.85 -0.57 -0.13", "O 131 (Ga2Zn) 2.85 0.09 -0.32", "O 162 (Ga2Zn) 2.87 0.19 0.16", "O 165 (Ga2Zn) 2.88 0.46 0.19", "O 90 (Ga2Zn) 2.90 0.03 -0.21", "O 159 (Ga2Zn) 2.93 -0.18 -0.44", "Ga 3 (4 O) 3.10 0.06 -0.28", "O 93 (GaZn2) 3.19 -0.90 -0.18", "Ga 15 (4 O) 3.28 -0.38 -0.22", "O 145 (Ga2Zn) 3.41 -0.19 -0.05", "Zn 51 (4 O) 3.49 -0.50 -0.06", "Ga 7 (4 O) 3.59 -0.17 0.03", "Zn 67 (4 O) 3.86 -0.24 -0.06", "O 141 (Ga2Zn) 3.92 -0.39 -0.11", "O 87 (Ga3) 3.99 -0.21 -0.07"]}, "initial-state_shifts_in_r²SCAN_of_the_cell's_96_O": {"mean_change_from_the_perfect_film_of_the_11_within_4_Å_eV": -0.05, "greatest_eV": {"here": 0.88, "at_the_same_sites_in_the_perfect_film": 0.85}, "number_over_+0.8_eV": {"here": 1, "at_the_same_sites_in_the_perfect_film": 1}}, "rough_addition_to_the_shifts_beside_the_defect_if_it_were_alone,_with_no_background_or_free_carriers,_as_a_point_charge_in_the_film's_calculated_static_permittivity_eV": -0.25, "mean_seconds_for_one_hole_on_16_vCPUs,_with_the_last_two_starting_from_r²SCAN's_orbitals": {"the start in PBEsol": 278, "r²SCAN": 337, "LAK": 323, "HSE06": 2728}, "run_times": ["r²SCAN ground state, with core levels and field gradients, in VASP, 2 runs (168 to 169 atoms): 479 to 736 s each on 16 vCPUs (AMD EPYC, Intel Xeon).", "single points with a core hole in r²SCAN, then LAK, then HSE06, in VASP, 2 runs (169 atoms): 3,640 to 3,697 s each on 16 vCPUs (AMD EPYC, Intel Xeon).", "LAK ground state, with core levels and field gradients, in VASP (169 atoms): 575 s on 16 vCPUs (Intel Xeon).", "HSE06 ground state, with core levels and field gradients, in VASP (169 atoms): 3,256 s on 16 vCPUs (Intel Xeon)."]}